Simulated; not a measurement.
{"film": "amorphous Ga–Zn oxide (Ga:Zn = 1:1)", "defect": "one H in an oxygen vacancy", "method": "Plane-wave PAW DFT in VASP 6.6.1, with the potentials In_d, Ga_d_GW, Zn, O and H, at 450 eV, in a periodic amorphous cell of about 72 metal atoms, made self-consistent at the one k-point (¼, ¼, ¼). Each run begins with a rough one in PBEsol, which in a charged cell gives a BRMIX warning, as it starts from neutral atoms. Every run is a single point at a structure that r²SCAN relaxed in our DFT code, in a cell that a learned potential had quenched. A defect's structure is a minimum from a search about one site. It needn't be the lowest there, nor its charge the stable one. The cell has one defect for about 100 O, and a uniform background cancels any charge. Its O are matched to the perfect film's by the least movement, which also names any vacant site, and a distance from the defect is from the nearest of that site and its H. r²SCAN and LAK are meta-GGAs, and HSE06 is a screened hybrid. A hyperfine coupling, as ESR or ENDOR sees it, is between the cell's one unpaired electron and a nucleus, with the atoms at rest, scalar relativity and no spin–orbit coupling. It has an isotropic (Fermi contact) part and a dipolar one, and its principal values include both. The core's polarisation is included for O, and left out for the metals. The nuclear g-factors are 5.586 for ¹H, −0.758 for ¹⁷O, 1.231 for ¹¹⁵In, 1.344 for ⁶⁹Ga and 0.350 for ⁶⁷Zn, from PySCF's table. An atom's spin is that within its own sphere, so the atoms' spins add up to less than one, and H's small sphere holds only about 37% of a neutral H atom's. The spread is the share of the atoms over which the spin lies, by the participation ratio of their spins' sizes. The pattern's standard deviation is that in field of all the ESR lines together, resolved splittings included, from the couplings of all the cell's In, Ga and H, taken as those isotopes, over all directions, at a g of 2 and in a much greater field. It isn't one line's width, and where one nucleus gives most of it, ESR may see separate lines. In, Ga and Zn count as bonded to O within 2.65, 2.35 and 2.5 Å, and to H within 2.45, 2.2 and 2.25, and H to O within 1.3.", "film's_making": "The film is modelled by 8 cubic, periodic and stoichiometric cells of 162 atoms, with no surface and no hydrogen of their own. A learned potential cooled each from a melt, at 10 K/ps from 1,900 to 700 K, at no pressure. r²SCAN relaxed the cells to zero pressure, though a cube keeps a shear stress of about 1 GPa, and aged them: it put a vacancy (neutral, and +2) or a proton at each O, or a hydride beside each metal atom, relaxed, undid that and relaxed again, and kept any form that was over 0.04 eV lower with no O–O or metal–metal bond. A wider search can still find lower ones. A sputtered or ALD film isn't made so, and its structure may differ.", "known_errors": "Such a form is almost never the stable one, and many sites have none. Of about 2,100, 99% lay over the mean of the two neighbouring charges in HSE06, and a neutral H atom by 1.7 to 3.2 eV. In eight small radicals in r²SCAN, each element's largest principal values were on average within 3% of those of PySCF with all electrons. In another, whose spin lies in a p orbital of O, r²SCAN's isotropic part there was 50% too large, and HSE06's 4%. At a Zn with spin in its d shell, the core's term that is left out can exceed the isotropic coupling. In six defects' cells in r²SCAN, four k-points moved the largest isotropic coupling by at most 3%, though in three the gap closed, so a larger cell, which wasn't tried, might not hold the electron so. LAK's and HSE06's values are at r²SCAN's structure, and would differ at their own. No second code has repeated a film.", "lab_check": "Against the largest principal values at ten nuclei, of interstitial Zn in ZnSe, H in CaF₂, muonium in MgO and the radicals ZnH, GaO and InO, HSE06's median miss was 5%, with eight within 30%, which passes our bars of 15% and three quarters. r²SCAN's was 5%, and LAK's 6%. But the only Ga and In among them, in GaO and InO, were 46 and 68% too small in HSE06, 30 and 44% in r²SCAN, and 10 and 12% in LAK. We found no measured coupling of a vacancy, or in a film.", "series": "Hyperfine couplings: single H atoms in oxygen vacancies in amorphous Ga–Zn oxide (Ga:Zn = 1:1)", "cell": {"name": "cell 5, site 79", "atoms_with_no_defect": "Ga36 Zn36 O90", "side_Å": 12.7, "film's_density_g/cm³": 5.17}, "charge": "0", "hydrogen_is": "H on metal", "metals_about_the_vacant_site_in_the_perfect_film": "Ga3", "atoms_within_4_Å_of_the_defect_or_described_below,_by_their_numbers_in_this_cell,_xyz_in_Å": "the vacant site: 0.09 0.64 0.22; H 161: 0.00 0.00 0.00; Ga 15: 0.92 -0.54 -1.23; Ga 32: -1.81 0.77 0.49; Ga 10: 1.22 2.71 0.55; O 125: 0.83 2.64 -1.25; O 93: 0.98 1.77 2.40; O 140: -2.17 1.84 -1.02; O 124: 0.12 0.09 -2.84; Zn 61: -0.70 1.93 -2.25; O 81: 0.86 -2.36 -1.50; O 159: 2.66 0.14 -1.23; O 85: -3.15 -0.48 -0.14; O 144: -2.56 1.66 1.93; Zn 64: 0.42 0.20 3.54; O 115: 0.09 3.95 1.26; O 83: -2.39 -1.18 2.29; Zn 57: 1.75 -3.12 0.02; O 129: 3.02 2.70 0.84; O 113: 2.99 -1.92 0.93; Zn 41: 3.75 -0.24 0.45; Ga 33: 0.08 3.40 3.02; Zn 45: -1.58 -0.48 -3.62; Zn 44: 2.96 1.96 2.67; Ga 30: -2.95 3.32 2.55; Ga 16: -2.12 -1.94 3.93", "about_this_form": ["In r²SCAN this form's highest filled level lies over the conduction edge or within 0.3 eV of it, so in a larger cell the band may take its electrons."], "electrons": "one more than O²⁻, OH⁻, H⁻ and H₂ need", "spin's_spread": {"r²SCAN": 0.036, "LAK": 0.035, "HSE06": 0.028}, "atom_with_the_most_spin_in_its_sphere": {"r²SCAN": "Ga 32", "LAK": "Ga 32", "HSE06": "Ga 32"}, "nuclei,_which_are_any_H_and_the_atoms_with_the_most_spin_or_contact_density": [{"nucleus": "¹H of atom 161", "neighbours_(and_how_many_O_each_metal_has)": "Ga at 1.63 Å (3 O), Ga at 2.03 Å (3 O); nearest O at 2.85 and 2.93 Å", "spin_in_s,_p_and_d": {"r²SCAN": "-0.007 0.007 0.000", "LAK": "-0.014 0.007 0.000", "HSE06": "-0.010 0.008 0.000"}, "isotropic_coupling_MHz": {"r²SCAN": -29.2, "LAK": -57.5, "HSE06": -40.6}, "principal_values_MHz": {"r²SCAN": [0.1, -43.8, -44.0], "LAK": [-24.8, -73.7, -74.0], "HSE06": [-7.3, -57.1, -57.4]}}, {"nucleus": "⁶⁹Ga of atom 32", "neighbours": "O at 1.85, 1.89 and 1.93 Å; H at 2.03 Å; nearest metal Zn at 2.95 Å", "from_the_defect_Å": 1.92, "in_the_perfect_film": "O at 1.82, 1.85, 1.88 and 1.90 Å; nearest metal Ga at 2.93 Å", "moved_from_there_Å": 0.15, "spin_in_s,_p_and_d": {"r²SCAN": "0.157 0.091 -0.002", "LAK": "0.173 0.097 -0.005", "HSE06": "0.178 0.100 0.001"}, "isotropic_coupling_MHz": {"r²SCAN": 3160, "LAK": 3512, "HSE06": 3526}, "principal_values_MHz": {"r²SCAN": [3106, 3107, 3265], "LAK": [3451, 3453, 3632], "HSE06": [3466, 3467, 3646]}}, {"nucleus": "⁶⁹Ga of atom 15", "neighbours": "O at 1.85, 1.87 and 1.90 Å; H at 1.63 Å; nearest metal Zn at 2.95 Å", "from_the_defect_Å": 1.63, "in_the_perfect_film": "O at 1.82, 1.84, 1.86 and 1.88 Å; nearest metal Zn at 3.00 Å", "moved_from_there_Å": 0.24, "spin_in_s,_p_and_d": {"r²SCAN": "0.066 0.047 0.001", "LAK": "0.073 0.051 0.000", "HSE06": "0.074 0.049 0.002"}, "isotropic_coupling_MHz": {"r²SCAN": 1329, "LAK": 1446, "HSE06": 1475}, "principal_values_MHz": {"r²SCAN": [1299, 1300, 1386], "LAK": [1414, 1415, 1509], "HSE06": [1443, 1444, 1537]}}, {"nucleus": "¹⁷O of atom 144", "neighbours_(and_how_many_O_each_metal_has)": "Ga at 1.82 Å (4 O), Ga at 1.85 Å (3 O), Zn at 1.90 Å (4 O)", "from_the_defect_Å": 3.31, "in_the_perfect_film": "Ga at 1.82 Å (4 O), Ga at 1.83 Å (4 O), Zn at 1.93 Å (4 O)", "moved_from_there_Å": 0.2, "spin_in_s,_p_and_d": {"r²SCAN": "0.011 0.032 0.000", "LAK": "0.011 0.036 0.000", "HSE06": "0.012 0.034 0.000"}, "isotropic_coupling_MHz": {"r²SCAN": -102, "LAK": -102, "HSE06": -108}, "principal_values_MHz": {"r²SCAN": [-96, -96, -115], "LAK": [-95, -95, -116], "HSE06": [-100, -101, -122]}}, {"nucleus": "¹⁷O of atom 140", "neighbours_(and_how_many_O_each_metal_has)": "Ga at 1.89 Å (3 O), Zn at 1.92 Å (4 O), Zn at 2.05 Å (4 O), Ga at 2.29 Å (5 O)", "from_the_defect_Å": 2.84, "in_the_perfect_film": "Ga at 1.85 Å (4 O), Zn at 1.92 Å (4 O), Zn at 2.02 Å (4 O)", "moved_from_there_Å": 0.11, "spin_in_s,_p_and_d": {"r²SCAN": "0.005 0.033 0.000", "LAK": "0.005 0.036 0.000", "HSE06": "0.006 0.035 0.000"}, "isotropic_coupling_MHz": {"r²SCAN": -47.8, "LAK": -49.9, "HSE06": -49.8}, "principal_values_MHz": {"r²SCAN": [-40.7, -40.9, -61.7], "LAK": [-42.9, -43.0, -63.8], "HSE06": [-41.9, -42.4, -65.1]}}, {"nucleus": "⁶⁹Ga of atom 30", "neighbours": "O at 1.82, 1.83, 1.83 and 1.86 Å; nearest metal Ga at 3.00 Å", "from_the_defect_Å": 4.67, "in_the_perfect_film": "O at 1.83, 1.83, 1.84 and 1.85 Å; nearest metal Ga at 3.02 Å", "moved_from_there_Å": 0.12, "spin_in_s,_p_and_d": {"r²SCAN": "0.006 0.003 0.001", "LAK": "0.005 0.003 0.001", "HSE06": "0.005 0.003 0.001"}, "isotropic_coupling_MHz": {"r²SCAN": 114, "LAK": 101, "HSE06": 93}, "principal_values_MHz": {"r²SCAN": [111, 112, 118], "LAK": [98, 99, 106], "HSE06": [90, 91, 98]}}, {"nucleus": "⁶⁹Ga of atom 16", "neighbours": "O at 1.83, 1.85, 1.93, 1.99 and 2.18 Å; nearest metal Zn at 2.94 Å", "from_the_defect_Å": 4.87, "in_the_perfect_film": "O at 1.85, 1.86, 1.98, 2.00 and 2.03 Å; nearest metal Zn at 2.91 Å", "moved_from_there_Å": 0.06, "spin_in_s,_p_and_d": {"r²SCAN": "0.004 0.001 0.000", "LAK": "0.004 0.001 0.000", "HSE06": "0.003 0.001 0.000"}, "isotropic_coupling_MHz": {"r²SCAN": 90.6, "LAK": 76.8, "HSE06": 64.8}, "principal_values_MHz": {"r²SCAN": [89.7, 90.0, 92.0], "LAK": [75.8, 76.1, 78.6], "HSE06": [63.9, 64.3, 66.2]}}], "ESR_pattern's_standard_deviation_mT": {"whole": {"r²SCAN": 137.1, "LAK": 151.9, "HSE06": 152.8}, "without_the_nucleus_that_adds_most": {"r²SCAN": 53.6, "LAK": 58.1, "HSE06": 59.2}}, "run_times": ["r²SCAN single point with spin, and hyperfine couplings, in VASP (162 atoms): 1,616 s on 16 vCPUs (Intel Xeon).", "LAK single point with spin, and hyperfine couplings, in VASP (162 atoms): 1,887 s on 16 vCPUs (AMD EPYC).", "HSE06 single point with spin, and hyperfine couplings, in VASP (162 atoms): 3,875 s on 32 vCPUs (AMD EPYC)."]}